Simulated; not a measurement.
{"formula": "YRh2Zn3", "space_group": "P6/mmm", "property": "relaxed structure and formation energy", "method": {"name": "r²SCAN", "program": "dft", "known_error": "On alloys and other crystals with few anions or none in our tests, it missed measured formation enthalpies by 0.05 eV per atom and volumes by 1.5% on average. Its competing phases and elements may have used any of our builds. Put on one zero, their energies agreed within 0.13 meV per atom in nine of ten, but about one magnetic run in fifty ended in another state."}, "notes": ["A learned potential took the relaxation's first steps, and DFT finished it. No distortion of lower symmetry was looked for, except any that an order of spins or orbitals brings, so the crystal may be unstable against one.", "The hull is built from a list of measured and predicted phases of these elements, in the same method. Most of those were relaxed by a learned potential and then loosely by DFT, which in a few left the potential's cell as it was.", "In our tests the cohesive energies of 22 transition metals missed by 0.4 eV per atom on average, and a compound carries its elements' errors in proportion.", "The states at the Fermi level are averaged over about 0.1 eV.", "The formation energy is relative to hcp Y (ferromagnetic in r²SCAN, unlike the real metal; the moments lower that metal by about 40 meV per Y atom), fcc Rh and hcp Zn.", "Our list of phases has no other structure of this formula, so none was compared."], "values": {"formation_energy_eV_per_atom": -0.592, "energy_above_hull_meV_per_atom": 0, "cohesive_energy_eV_per_atom": 3.83, "band_gap_eV": 0.0, "states_at_fermi_level_per_eV_per_atom": 0.49, "unenhanced_sommerfeld_coefficient_mJ_per_K2_per_mol_of_atoms": 1.15, "density_g_per_cm3": 8.23, "volume_Å3_per_atom": 16.5, "magnetic_order": "none", "dimensions_of_bonding": 3, "is_polar": false, "nearest_neighbours_Å": {"Rh–Zn": 2.57, "Y–Rh": 3.03}, "neighbours": {"Y": "6 Rh at 3.03 Å and 12 Zn at 3.34 Å", "Rh": "6 Zn at 2.57 Å, 3 Y at 3.03 Å and 3 Rh at 3.03 Å", "Zn": "4 Rh at 2.57 Å, 4 Zn at 2.63 Å and 4 Y at 3.34 Å [icosahedron]"}, "lowest_mixture_of_other_formulas": [{"formula": "RhZn2", "space_group": "Cmcm", "share_of_atoms": 0.5, "formation_energy_eV_per_atom": -0.428, "structure_is_from": "Alexandria"}, {"formula": "YRhZn", "space_group": "Pnma", "share_of_atoms": 0.5, "formation_energy_eV_per_atom": -0.753, "structure_is_from": "the Materials Project"}], "energy_above_that_mixture_meV_per_atom": -1}, "structure": {"cell": {"a": 5.252, "c": 4.144}, "sites": [["Y", "1a", 0, 0, 0], ["Rh", "2c", "1/3", "2/3", 0], ["Zn", "3g", 0.5, 0, 0.5]], "relaxed_in": "r²SCAN", "before_relaxation": {"source": "a calculated one from the Open Quantum Materials Database", "space_group": "P6/mmm", "cell": {"a": 5.289, "c": 4.196}, "sites": [["Y", "1a", 0, 0, 0], ["Rh", "2c", "1/3", "2/3", 0], ["Zn", "3g", 0.5, 0, 0.5]]}}, "notes_on_the_results": {"notes": ["The relaxed crystal is itself among the listed phases, one from OQMD.", "No lower state came from starting with parallel or opposed spins."]}, "run_times": {"relaxation_and_ground_state": ["The learned potential PET-MAD, first guess at the structure, which DFT may not use (6 atoms): 11 s on 4 vCPUs (AMD EPYC).", "r²SCAN single point, 12 runs: from 3 s (6 atoms, 441 k-points, light settings) to 14 s (12 atoms, 245 k-points, spin-polarised, light settings) on 4 vCPUs (AMD EPYC), summing to 87 s.", "r²SCAN single point, 2 runs (12 atoms, spin-polarised, light settings): 5 s (216 k-points) and 10 s (240 k-points) on 16 vCPUs.", "r²SCAN relaxation (6 atoms, 441 k-points, 5 steps): 7 s on 4 vCPUs (AMD EPYC).", "r²SCAN relaxation (6 atoms, 1,200 k-points, 4 steps): 9 s on 16 vCPUs (Intel Xeon).", "r²SCAN single point with band energies (6 atoms, 640 k-points, bands at 209 k-points): 9 s on 4 vCPUs (AMD EPYC).", "Together these used 14 vCPU-minutes."]}}